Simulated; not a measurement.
{"formula": "Rb3TaBr2F6", "space_group": "C2/m", "property": "spin–orbit splittings at the band edges", "method": {"name": "r²SCAN with spin–orbit coupling", "program": "dft", "known_error": "In our tests on 11 semiconductors with no atom heavier than tellurium, r²SCAN's split-off energies were typically 5% under the measured ones (in Carrier and Wei, arXiv:cond-mat/0403409), while its gaps are usually too narrow, and its spin splittings have had only one test against measurement (Sakano et al., arXiv:1205.3005)."}, "notes": ["The bands, and so the gap, were made self-consistent with spin–orbit coupling, with no atom moved.", "The crystal has an inversion, which with time reversal keeps every level twofold, so no band's spins are split.", "The remaining notes are on the crystal's structure and ground state.", "The gap of a halide in r²SCAN is typically 25 to 35% too narrow, by our tests.", "With spin–orbit coupling a gap in r²SCAN is usually too narrow, so it needn't be nearer the real one than the gap without."], "caution": "Some of these results are doubtful; see the notes after them.", "values": {"r²SCAN_gap_without_the_coupling_eV": 3.57, "r²SCAN_gap_with_the_coupling_eV": 3.36, "valence_top_at": "Γ", "conduction_bottom_at": "Γ", "valence_spin_splitting_meV": 0, "valence_spin_splitting_coefficient_α_eV_Å": 0, "conduction_split_off_energy_eV": 0.47, "conduction_spin_splitting_meV": 0, "conduction_spin_splitting_coefficient_α_eV_Å": 0}, "structure": {"cell": {"a": 16.607, "b": 7.936, "c": 5.262, "beta": 93.53}, "sites": [["Rb", "2a", 0, 0, 0], ["Rb", "4f", 0.25, 0.25, 0.5], ["Ta", "2d", 0, 0.5, 0.5], ["Br", "4i", 0.1975, 0, 0.992], ["F", "4i", 0.3869, 0, 0.5576], ["F", "8j", 0.0187, 0.3265, 0.7463]], "relaxed_in": "r²SCAN", "starting_structure": "a calculated one from the Alexandria database"}, "ground_state": {"method": "r²SCAN", "program": "dft", "energy_above_hull_meV_per_atom": 63, "magnetic_order": "none"}, "notes_on_the_results": {"notes": ["Without the coupling, the valence edge at Γ has three levels within 391 meV. With it, the second pair of levels there lies 275 meV lower than the first, and the third 611 meV lower. The closest fit to one threefold level has a split-off energy of 393 meV. That doesn't count as a value, since levels so far apart may be unrelated, and fit by chance.", "Without the coupling, the conduction edge at Γ has three levels within 110 meV. With it, the second pair of levels there lies 94 meV higher than the first, and the third 527 meV higher. That fits one threefold level which the crystal field has split, with a split-off energy of 474 meV, though the levels' orbitals weren't examined."]}, "run_times": {"this_property": ["r²SCAN+SOC single point with band energies (12 atoms, 24 k-points, with a search for the band edges over many further k-points): 18 s on 16 vCPUs (Intel Xeon)."]}}